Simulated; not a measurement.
{"formula": "SrBi2F11", "space_group": "Ibam", "property": "orbital make-up of the electronic states", "method": {"name": "r²SCAN, with Löwdin's projections of the states", "program": "our DFT code", "known_error": "In our tests on 61 crystals, our DFT code and VASP agreed within 0.05 eV on a centre and 1 point on a share nine times in ten, but another choice of orbitals often changes a share by 10 to 60% of itself, and typically moves a centre by 0.1 eV, or by 0.3 for an early metal's d and 0.7 for a metal's p."}, "notes": ["Our DFT code projects the states on free atoms' orbitals, made orthogonal by Löwdin's method, and our own script averages over energy, so counts and shares are approximate.", "A shell's centre is the mean energy of the middle 80% of its filled states, over all its element's atoms, and its marks are the means around their 10% and 90% points. Its count includes its share of the bonds, so a formally empty shell has one too.", "What a shell has below the lowest energy that is counted, as in the 2s bands of N, O and F, is left out, so its count can be short.", "Energies are from the Fermi level, and states are counted down to −12 eV, or −17 for Bi 6s. A shell may have gaps between its marks, so its centre is a mean and needn't be a level. Weight in a distant band can pull a mark far out, and the centre too.", "Densities of states are of both spins, and are converged to about 5%, except beside narrow peaks and in dips. Those at the Fermi level are averaged over about 0.1 eV, so beside a steep edge they take in its tail.", "The rest of the states lies in shells that aren't named, such as most elements' outer s, or in no orbital, as between the atoms. Most metals' empty p shells aren't projected on, so their neighbours' counts and shares take in part of that weight.", "The empty d shell of Sr is projected on for the shares, and not for the counts.", "The d shell of Sr is wide enough to take in part of the neighbours' states, so its weight at the Fermi level can be too high.", "These states are calculated without spin–orbit coupling, which would split Bi 6p."], "caution": "The crystal's structure or ground state is in some doubt; see the notes after the results.", "values": {"filled_shells": {"Bi 6s": {"electrons_per_atom": 1.2, "centre_eV": -9.28, "lower_mark_eV": -10.7, "upper_mark_eV": -1.4}, "Bi 6p": {"electrons_per_atom": 0.8, "centre_eV": -5.49, "lower_mark_eV": -6.6, "upper_mark_eV": -4.0}, "F 2p": {"electrons_per_atom": 5.6, "centre_eV": -3.48, "lower_mark_eV": -5.6, "upper_mark_eV": -2.5}}, "states_at_the_fermi_level_per_eV_per_atom": 0.23, "mean_states_per_eV_per_atom_in_ranges_from_the_fermi_level": {"−1.5 to 0 eV": 0.048, "−0.3 to 0 eV": 0.18, "0 to 0.3 eV": 0.19, "0 to 1.5 eV": 0.14}, "shares_at_the_fermi_level_percent": {"F 2p": 57, "Bi 6s": 33, "Bi 6p": 3, "Sr 4d": 2, "the rest": 5}, "states_at_the_fermi_level_per_eV_per_atom_of_its_element": {"Sr 4d": 0.066, "Bi 6s": 0.54, "Bi 6p": 0.045, "F 2p": 0.17}}, "structure": {"cell": {"a": 8.121, "b": 10.342, "c": 11.325}, "sites": [["Sr", "4a", 0, 0, 0.25], ["Bi", "8j", 0.1398, 0.3194, 0], ["F", "4d", 0.5, 0, 0], ["F", "8j", 0.1301, 0.7178, 0], ["F", "16k", 0.1028, 0.1887, 0.1349], ["F", "16k", 0.2387, 0.0737, 0.3729]], "relaxed_in": "r²SCAN", "starting_structure": "a calculated one from the Alexandria database"}, "ground_state": {"method": "r²SCAN", "program": "our DFT code", "energy_above_hull_meV_per_atom": 55, "magnetic_order": "none"}, "notes_on_the_results": {"notes": ["Within 1.5 eV of the Fermi level the density of states, per eV and atom and averaged over about 0.1 eV, is highest (0.24) at +0.75 eV. It stays above half of that from +0.58 to +1.23 eV. Unaveraged, it is under 0.002, as in a gap or a very light band, from about −2.22 to −0.72 eV.", "The remaining notes are on the crystal's structure and ground state.", "The ground state's Fermi level lies about 0.7 eV above a gap of about 1.5 eV, with 2 electrons between them for every 28 atoms.", "By the formula's charges, its Bi has a partly filled s shell, so in the real crystal those ions may split into two valences and open a gap. In our tests BaBiO₃, SrBiO₃ and BiO₂ were metals with one Bi site, but had gaps in lower forms with two."]}, "run_times": {"this_property": ["Our DFT code, r²SCAN single point with density of states, 2 runs (28 atoms, 6×6×6 k-mesh, 10×10×10 k-mesh for the density of states): 83 to 98 s each on 16 vCPUs (AMD EPYC).", "Of these, the runs added for the analysis of the shells (methods run: r²SCAN) used 22 vCPU-minutes.", "Of these, the runs added for the analysis of the Fermi level (methods run: r²SCAN) used 26 vCPU-minutes.", "A calculation may also rest on runs that weren't added for it."]}}